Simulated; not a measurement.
{"formula": "CsPbPaS4", "space_group": "Imma", "property": "orbital make-up of the electronic states", "method": {"name": "r²SCAN+rVV10, with Löwdin's projections of the states", "program": "our DFT code", "known_error": "In our tests on 61 crystals, our DFT code and VASP agreed within 0.05 eV on a centre and 1 point on a share nine times in ten, but another choice of orbitals often changes a share by 10 to 60% of itself, and typically moves a centre by 0.1 eV, or by 0.3 for an early metal's d and 0.7 for a metal's p."}, "notes": ["Our DFT code projects the states on free atoms' orbitals, made orthogonal by Löwdin's method, and our own script averages over energy, so counts and shares are approximate.", "A shell's centre is the mean energy of the middle 80% of its filled states, over all its element's atoms, and its marks are the means around their 10% and 90% points. Its count includes its share of the bonds, so a formally empty shell has one too.", "Energies are from the valence-band top, and states are counted down to −12 eV, or −17 for Cs 5p, Pb 6s, Pb 6p, Pa 6d and S 3p. A shell may have gaps between its marks, so its centre is a mean and needn't be a level. Weight in a distant band can pull a mark far out, and the centre too.", "In reality the 5f states of Pa are much changed by spin–orbit coupling and by correlation, which are left out, so their figures are only a rough guide.", "The shares of the highest filled and the lowest empty state are means over any states that are degenerate with them. Those within 0.3 eV can differ, since a flatter band nearby can outweigh that state.", "The rest of the states lies in shells that aren't named, such as most elements' outer s, or in no orbital, as between the atoms. Most metals' empty p shells aren't projected on, so their neighbours' counts and shares take in part of that weight.", "The empty d shell of Cs isn't projected on, so the other atoms' shares take in part of that weight.", "The d shell of Pa is wide enough to take in part of the neighbours' states, so its weight in the filled states can be too high.", "These states are calculated without spin–orbit coupling, which would split Cs 5p and Pb 6p.", "The remaining notes are on the crystal's structure and ground state.", "Few compounds of Pa have been made, so a missing competing phase is likelier than usual.", "Without spin–orbit coupling, the gap in r²SCAN+rVV10 of a compound of Pb, Bi or Po can be far wider than the real one, as it is in PbTe and Bi₂Te₃.", "With spin–orbit coupling a gap in r²SCAN+rVV10 is usually too narrow, so it needn't be nearer the real one than the gap without."], "structure": {"cell": {"a": 8.354, "b": 9.903, "c": 10.695}, "sites": [["Cs", "4e", 0, 0.25, 0.6961], ["Pb", "4a", 0, 0, 0], ["Pa", "4c", 0.25, 0.25, 0.25], ["S", "8h", 0, 0.0785, 0.2665], ["S", "8i", 0.2102, 0.25, 0.0113]], "relaxed_in": "r²SCAN+rVV10", "starting_structure": "a calculated one from the Alexandria database"}, "values": {"filled_shells": {"Cs 5p": {"electrons_per_atom": 6.0, "centre_eV": -7.68, "lower_mark_eV": -7.9, "upper_mark_eV": -7.1}, "Pb 6s": {"electrons_per_atom": 1.9, "centre_eV": -6.69, "lower_mark_eV": -8.9, "upper_mark_eV": -1.0}, "Pb 6p": {"electrons_per_atom": 1.4, "centre_eV": null, "lower_mark_eV": null, "upper_mark_eV": -1.3}, "Pa 6d": {"electrons_per_atom": 2.7, "centre_eV": null, "lower_mark_eV": null, "upper_mark_eV": -1.3}, "Pa 5f": {"electrons_per_atom": 1.7, "centre_eV": -1.24, "lower_mark_eV": -3.5, "upper_mark_eV": -0.5}, "S 3p": {"electrons_per_atom": 4.6, "centre_eV": -1.8, "lower_mark_eV": -3.3, "upper_mark_eV": -0.6}}, "shares_within_0.3_eV_of_the_valence_band_top_percent": {"S 3p": 66, "Pa 5f": 15, "Pb 6s": 14, "Pa 6d": 3, "Pb 6p": 1, "the rest": 2}, "shares_within_0.3_eV_of_the_conduction_band_bottom_percent": {"Pa 5f": 91, "Pb 6p": 3, "S 3p": 2, "Pa 6d": 1, "the rest": 2}, "shares_of_the_highest_filled_state_percent": {"S 3p": 62, "Pa 5f": 21, "Pb 6s": 17, "the rest": 1}, "shares_of_the_lowest_empty_state_percent": {"Pa 5f": 84, "Pb 6p": 11, "S 3p": 3, "the rest": 2}}, "ground_state": {"method": "r²SCAN+rVV10", "program": "our DFT code", "energy_above_hull_meV_per_atom": 103, "magnetic_order": "none"}, "notes_on_the_results": {"notes": ["Part of Pb 6p lies far down, among the s bands, which pull its lower mark down to −11.2 eV, and can pull its centre too, which comes out at −3.37 eV, so neither is given as a value.", "Part of Pa 6d lies far down, among the s bands, which pull its lower mark down to −11.9 eV, and can pull its centre too, which comes out at −4.27 eV, so neither is given as a value.", "The highest energy at which Cs 5p holds most of the states is −7.45 eV, with no empty range between that and the next filled states."]}, "run_times": {"this_property": ["Our DFT code, r²SCAN+rVV10 single point with density of states (14 atoms, 4×4×4 k-mesh, 9×9×9 k-mesh for the density of states): 58 s on 16 vCPUs (Intel Xeon)."]}}